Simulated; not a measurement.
{"formula": "CuScSnTe2Se", "space_group": "Cmcm", "property": "effective masses", "method": {"name": "r²SCAN without spin–orbit coupling or phonons, as the bare bands' conductivity masses, averaged over each edge's carriers at 300 K", "program": "The DFT code and BoltzTraP2 26.3.1", "known_error": "In our tests against HSE06 with spin–orbit coupling, r²SCAN's mean masses were 8% off for the electrons of 12 semiconductors and 13% off for the holes of nine, which were mostly too light."}, "notes": ["A carrier's mass is the harmonic mean over directions.", "The distance to the next band is the least at one k-point, among the states within 0.1 eV of the edge.", "Spin–orbit coupling on its heavy atoms can change the masses markedly.", "Coordinates of k are in the reciprocal axes of the conventional cell.", "The remaining notes are on the crystal's structure and ground state.", "r²SCAN puts Cu's and Ag's filled d levels too high, so such a compound's gap is typically 0.6 to 1.1 eV too narrow, and can close.", "With spin–orbit coupling a gap in r²SCAN is usually too narrow, so it needn't be nearer the real one than the gap without."], "structure": {"cell": {"a": 4.125, "b": 14.147, "c": 10.214}, "sites": [["Cu", "4c", 0, 0.4777, 0.25], ["Sc", "4a", 0, 0, 0], ["Sn", "4c", 0, 0.7357, 0.25], ["Te", "8f", 0, 0.3573, 0.0584], ["Se", "4c", 0, 0.0728, 0.25]], "relaxed_in": "r²SCAN", "starting_structure": "a calculated one from the Open Quantum Materials Database"}, "values": {"electron_mass_mₑ": 0.66, "electron_masses_by_direction_mₑ": {"along b": 0.51, "along a": 0.55, "along c": 1.3}, "electron_density_of_states_mass_mₑ": 1.6, "effective_density_of_conduction_states_at_300_K_per_cm3": 5e+19, "conduction_bottom_at": "zone-boundary point k = (0.5, 0.5, 0)", "distance_to_the_next_conduction_band_eV": 0.04, "hole_mass_mₑ": 0.55, "hole_masses_by_direction_mₑ": {"along c": 0.42, "along b": 0.58, "along a": 0.73}, "hole_density_of_states_mass_mₑ": 0.87, "effective_density_of_valence_states_at_300_K_per_cm3": 2e+19, "valence_top_at": "zone-boundary point k = (0, 1, 0)", "distance_to_the_next_valence_band_eV": 0.02}, "ground_state": {"method": "r²SCAN", "program": "dft", "energy_above_hull_meV_per_atom": 103, "magnetic_order": "none"}, "run_times": {"this_property": ["r²SCAN single point with band energies (12 atoms, 96 k-points, bands at 42 k-points): 24 s on 4 vCPUs (AMD EPYC).", "r²SCAN single point with band energies, 5 runs (12 atoms, 96 k-points): from 18 s (bands at 236 k-points) to 26 s (bands at 320 k-points) on 16 vCPUs (AMD EPYC), summing to 99 s.", "BoltzTraP2, band interpolation and Boltzmann transport (12 atoms, 8 bands, 749 irreducible k-points): 18 s on 4 vCPUs (AMD EPYC).", "Together these used 29 vCPU-minutes."]}}